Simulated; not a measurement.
{"material": "amorphous SiO₂/largely crystalline HfO₂ with an oxide layer of 50% Ge and 50% V, at 3.6×10¹⁴ cations/cm²", "family": "thinner and thicker dipole layers between amorphous silica and largely crystalline hafnia", "design": {"dopant": "V", "codopant": "Ge", "share": 50, "cations": 4}, "added_cations_1e14_per_cm2": {"Ge": 1.81, "V": 1.81}, "method": "Learned potentials made this structure. NEP89 quenched the two films, and PET-MAD relaxed them, and then, with every mass set to 25 u, melted the middle of the stack at 5000 K, held it at 3200 K for 4.5 ps, cooled it to 1400 K in 9 ps and then to 100 K, and relaxed it. r²SCAN at 500 eV (PAW, Γ point, dipole correction) then relaxed it for up to 12 steps, towards 0.12 eV/Å. Atoms tagged 0 stayed where the potentials put them, and those tagged 2 moved as one body. The undoped stacks' and crystalline oxides' values were calculated beforehand in the DFT code, with the same PAW files. A threshold shift is the vacuum step of a blank, which is the same stack with a layer of HfO₂, less this stack's. The blank's layer has as many cations as this one. What HSE06 adds to the blank is taken from a blank with eight. No cell was tested for whether bonds still join the silica to the hafnia.", "check_against_measurements": "At this dose the method failed its check. With La, Al and Y, mean shifts from the blank were 0.165 V off, where predicting no shift gives 0.166, though the three came out in the measured order. From the stack with no layer, which wasn't the check's zero, they were 0.05 V off. The measured values were interpolated or scaled from other doses, and the other elements and quantities are unchecked at this one. No measured shift was compared for Ge. No measured shift was compared for V.", "limits": "There is no silicon channel, gate metal or fixed charge, and the layer was put at the interface by hand. The potentials have no explicit long-range electrostatics. PET-MAD's energies favour large dipoles more than r²SCAN's do, so it probably exaggerates differences between layers. The slab's free faces can set its gap. The melt's height is fixed by an assumed volume for each oxide, which the added thickness mostly repeats.", "note": "This is one small glass. Its step scatters from glass to glass by 0.6 to 1.2 V, depending on the layer, so only the mean of many is a prediction. A state's shares are as the DFT code divides it among the atoms, and another division would give other shares.", "zero_of_the_shifts": "The blank only adds HfO₂ to HfO₂, which should shift nothing, yet its vacuum step lies 0.21 ± 0.05 V from that of the stack with no layer, for an unknown cause. So the zero of these shifts is unsure by about that much, and those from the blank were mostly more negative than the measured ones. This layer's mean shift is negative from the blank and positive from the stack with no layer, so the calculation doesn't show which way it moves a threshold.", "threshold_shift_of_all_cells_V": {"mean": -0.14, "standard_error": 0.072, "cells": 121, "mean_from_the_stack_with_no_layer": 0.063}, "r2SCAN": {"vacuum_step_hafnia_less_silica_eV": -0.527, "slab_gap_eV": 1.901, "highest_filled_state_shares": {"O": 0.95, "Si": 0.0, "Hf": 0.05, "Ge": 0.0, "V": 0.0}, "lowest_empty_state_shares": {"O": 0.28, "Si": 0.01, "Hf": 0.01, "Ge": 0.0, "V": 0.7}, "threshold_shift_V": -1.088, "largest_force_left_eV_per_angstrom": 0.073, "dopants": {"Ge": {"effective_coordination_number": 4.22, "oxygen_bond_angstrom": 1.814, "share_of_its_oxygens_on_Si": 0.33, "share_of_its_oxygens_on_Hf": 0.67}, "V": {"effective_coordination_number": 4.05, "oxygen_bond_angstrom": 1.75, "share_of_its_oxygens_on_Si": 0.33, "share_of_its_oxygens_on_Hf": 0.67}}, "Si_O_Si_bridges": 41, "oxygens_on_one_Si": 14, "O_O_bonds": 0}, "structure_from_the_learned_potentials": {"cell_angstrom": [10.5, 10.5, 28.0], "elements": "O O Si O O O O Si O O O Si O O O Si O Si Si O O O O O O O Si O Si Si O O O Si O O Si O Si O Si O O O O Si O O Si O Si O O O O Si O O Si O O Si Si O O Si Si O Si Si O O O O Hf O O O O O O O O O Hf Hf O Hf Hf O O Hf O Hf O O O Hf O Hf Hf O O O O O O Hf Hf O O O Hf Hf O O Hf O Hf O O Hf O O O Hf O O O O Hf Hf O Hf O O O Hf O O O O Hf Hf O O O O Ge O V O Ge V O O O", "tags": "1000100110000110010010110010011010101111100110011111001110000100111100112212111222122212111221121121212122212211121212112222122111122211211121211111111111111", "positions_angstrom": [[6.395, 8.977, 9.888], [10.329, 9.98, 5.463], [3.38, 1.358, 6.166], [6.757, 5.049, 8.36], [0.469, 9.818, 10.147], [6.169, 8.656, 5.663], [4.841, 9.188, 7.845], [1.936, 0.238, 13.72], [6.592, 3.356, 15.835], [3.032, 5.545, 5.238], [8.821, 7.913, 5.539], [7.364, 7.682, 6.206], [7.902, 3.769, 6.391], [8.446, 7.425, 10.21], [3.306, 2.039, 10.596], [0.332, 0.782, 6.281], [10.494, 8.426, 7.571], [4.182, 2.017, 9.204], [10.331, 9.633, 8.66], [9.469, 2.91, 8.387], [10.017, 4.512, 10.919], [4.723, 3.605, 8.987], [4.644, 6.089, 9.841], [5.045, 0.643, 9.543], [10.488, 4.592, 6.683], [1.016, 7.548, 5.272], [10.354, 3.412, 9.709], [3.54, 8.05, 5.9], [9.413, 3.357, 6.826], [3.568, 7.055, 10.661], [5.669, 9.134, 12.236], [0.295, 0.471, 7.885], [0.253, 2.021, 10.402], [10.304, 8.426, 5.941], [8.393, 10.104, 16.869], [1.853, 0.997, 5.846], [8.628, 10.201, 13.121], [7.421, 6.449, 12.447], [3.917, 1.988, 12.119], [6.393, 4.472, 11.03], [0.128, 0.594, 11.143], [9.912, 2.078, 5.959], [6.963, 6.157, 5.903], [1.179, 0.516, 12.328], [1.045, 4.344, 9.105], [3.625, 4.202, 6.004], [1.872, 6.428, 7.403], [1.909, 9.172, 14.129], [7.751, 8.5, 9.214], [3.808, 8.606, 10.146], [5.647, 4.82, 9.579], [9.152, 0.533, 11.831], [3.558, 1.579, 7.773], [3.666, 2.724, 5.314], [5.512, 5.397, 13.489], [4.962, 9.52, 9.4], [1.355, 1.173, 14.908], [4.324, 0.111, 5.699], [2.386, 6.914, 5.92], [5.187, 4.408, 6.372], [7.48, 7.823, 7.806], [8.634, 7.362, 11.811], [4.714, 9.126, 6.244], [2.556, 3.998, 7.228], [8.326, 8.723, 12.576], [6.766, 4.934, 12.564], [8.029, 3.64, 15.076], [3.72, 3.435, 12.715], [6.7, 4.818, 6.749], [1.29, 4.928, 7.639], [10.144, 6.943, 12.126], [8.738, 9.745, 8.967], [6.389, 5.774, 22.698], [1.139, 8.528, 20.937], [5.417, 7.558, 13.605], [1.13, 5.8, 20.746], [7.2, 0.235, 13.716], [10.334, 1.474, 17.869], [1.557, 5.271, 12.947], [4.643, 8.53, 20.925], [4.641, 0.555, 20.74], [6.389, 0.524, 22.693], [9.418, 7.65, 15.351], [2.886, 5.776, 22.692], [9.891, 9.648, 21.235], [8.137, 1.811, 22.33], [2.73, 4.279, 18.986], [8.138, 7.06, 22.327], [1.143, 3.041, 18.681], [4.425, 9.828, 17.025], [3.929, 7.004, 14.96], [4.639, 1.813, 22.324], [4.637, 3.279, 20.935], [4.377, 0.45, 18.6], [6.382, 4.605, 19.084], [9.888, 8.213, 22.762], [5.454, 1.461, 12.185], [0.778, 8.146, 15.437], [6.386, 8.215, 22.749], [4.785, 8.007, 16.55], [4.638, 7.065, 22.319], [1.069, 4.029, 16.994], [6.386, 2.965, 22.759], [7.505, 2.454, 18.149], [1.134, 3.276, 20.934], [9.886, 5.771, 22.698], [8.145, 8.525, 20.937], [10.112, 0.899, 15.819], [9.884, 4.395, 21.227], [9.885, 2.963, 22.755], [8.966, 2.334, 15.162], [10.008, 4.273, 19.026], [9.991, 5.415, 17.347], [2.885, 4.396, 21.227], [9.782, 9.83, 19.185], [2.892, 8.214, 22.748], [1.13, 10.347, 18.578], [9.892, 0.522, 22.706], [3.402, 5.119, 13.655], [2.897, 9.594, 19.158], [2.886, 2.964, 22.754], [2.892, 9.647, 21.224], [8.144, 0.549, 20.749], [4.64, 5.8, 20.742], [4.95, 4.895, 17.253], [1.137, 1.811, 22.326], [2.893, 0.523, 22.691], [3.77, 6.891, 18.017], [3.442, 0.768, 13.195], [6.38, 10.304, 19.009], [8.192, 0.591, 18.64], [6.389, 4.396, 21.229], [8.135, 3.272, 20.935], [1.136, 7.062, 22.326], [4.937, 2.258, 17.767], [7.703, 3.99, 13.49], [8.136, 5.799, 20.746], [2.823, 5.18, 17.096], [4.895, 9.462, 14.499], [0.749, 9.616, 16.731], [1.134, 0.553, 20.746], [9.097, 7.031, 17.963], [6.395, 9.648, 21.224], [8.062, 8.101, 16.717], [2.007, 6.543, 10.493], [6.252, 7.377, 17.935], [3.125, 4.36, 15.375], [6.513, 7.724, 15.386], [5.292, 6.013, 18.677], [3.916, 6.948, 12.254], [5.524, 10.456, 13.232], [9.694, 10.132, 14.319], [0.748, 5.729, 11.501], [6.148, 3.368, 17.55], [2.429, 1.448, 18.415], [8.746, 4.811, 15.944], [1.261, 6.566, 16.617]]}, "structure_after_r2SCAN": {"cell_angstrom": [10.5, 10.5, 28.0], "elements": "O O Si O O O O Si O O O Si O O O Si O Si Si O O O O O O O Si O Si Si O O O Si O O Si O Si O Si O O O O Si O O Si O Si O O O O Si O O Si O O Si Si O O Si Si O Si Si O O O O Hf O O O O O O O O O Hf Hf O Hf Hf O O Hf O Hf O O O Hf O Hf Hf O O O O O O Hf Hf O O O Hf Hf O O Hf O Hf O O Hf O O O Hf O O O O Hf Hf O Hf O O O Hf O O O O Hf Hf O O O O Ge O V O Ge V O O O", "tags": "1000100110000110010010110010011010101111100110011111001110000100111100112212111222122212111221121121212122212211121212112222122111122211211121211111111111111", "positions_angstrom": [[6.397, 8.947, 9.874], [10.329, 9.98, 5.463], [3.38, 1.358, 6.166], [6.757, 5.049, 8.36], [0.479, 9.811, 10.137], [6.169, 8.656, 5.663], [4.841, 9.188, 7.845], [1.975, 0.315, 13.661], [6.56, 3.471, 15.66], [3.032, 5.545, 5.238], [8.821, 7.913, 5.539], [7.364, 7.682, 6.206], [7.902, 3.769, 6.391], [8.502, 7.431, 10.158], [3.307, 2.005, 10.561], [0.332, 0.782, 6.281], [10.494, 8.426, 7.571], [4.203, 2.013, 9.191], [10.331, 9.633, 8.66], [9.469, 2.91, 8.387], [10.01, 4.531, 10.897], [4.723, 3.605, 8.987], [4.591, 6.116, 9.738], [5.093, 0.652, 9.516], [10.488, 4.592, 6.683], [1.016, 7.548, 5.272], [10.357, 3.425, 9.699], [3.54, 8.05, 5.9], [9.413, 3.357, 6.826], [3.542, 7.081, 10.595], [5.651, 9.228, 12.162], [0.295, 0.471, 7.885], [0.308, 2.04, 10.354], [10.304, 8.426, 5.941], [8.38, 10.224, 16.7], [1.853, 0.997, 5.846], [8.646, 10.238, 13.038], [7.386, 6.523, 12.37], [3.943, 2.051, 12.072], [6.359, 4.54, 10.981], [0.169, 0.621, 11.1], [9.912, 2.078, 5.959], [6.963, 6.157, 5.903], [1.255, 0.565, 12.246], [1.05, 4.356, 9.103], [3.625, 4.202, 6.004], [1.872, 6.428, 7.403], [1.962, 9.248, 14.041], [7.765, 8.511, 9.2], [3.788, 8.638, 10.112], [5.614, 4.852, 9.542], [9.19, 0.596, 11.776], [3.558, 1.579, 7.773], [3.666, 2.724, 5.314], [5.533, 5.447, 13.459], [4.975, 9.529, 9.394], [1.338, 1.254, 14.81], [4.324, 0.111, 5.699], [2.386, 6.914, 5.92], [5.187, 4.408, 6.372], [7.48, 7.823, 7.806], [8.639, 7.395, 11.765], [4.714, 9.126, 6.244], [2.556, 3.998, 7.228], [8.309, 8.782, 12.461], [6.754, 4.996, 12.498], [8.019, 3.705, 14.934], [3.753, 3.531, 12.567], [6.7, 4.818, 6.749], [1.29, 4.928, 7.639], [10.132, 6.957, 12.132], [8.734, 9.768, 8.95], [6.358, 5.931, 22.503], [1.108, 8.685, 20.742], [5.43, 7.611, 13.516], [1.099, 5.957, 20.551], [7.228, 0.281, 13.646], [10.322, 1.604, 17.684], [1.554, 5.295, 12.91], [4.612, 8.687, 20.73], [4.61, 0.712, 20.545], [6.358, 0.681, 22.498], [9.328, 7.709, 15.244], [2.855, 5.932, 22.496], [9.86, 9.805, 21.04], [8.106, 1.968, 22.135], [2.711, 4.42, 18.8], [8.107, 7.217, 22.132], [1.12, 3.178, 18.497], [4.405, 9.968, 16.861], [3.925, 7.055, 14.845], [4.608, 1.97, 22.129], [4.606, 3.436, 20.74], [4.337, 0.606, 18.412], [6.349, 4.743, 18.902], [9.857, 8.37, 22.567], [5.486, 1.538, 12.131], [0.69, 8.257, 15.256], [6.355, 8.372, 22.554], [4.743, 8.133, 16.419], [4.607, 7.222, 22.124], [1.056, 4.163, 16.816], [6.355, 3.122, 22.564], [7.485, 2.61, 17.973], [1.103, 3.433, 20.739], [9.855, 5.928, 22.503], [8.114, 8.682, 20.742], [10.08, 0.969, 15.694], [9.853, 4.552, 21.032], [9.854, 3.12, 22.56], [8.926, 2.378, 15.01], [9.986, 4.41, 18.828], [9.978, 5.543, 17.151], [2.854, 4.553, 21.032], [9.742, 9.979, 18.996], [2.861, 8.371, 22.553], [1.101, 10.475, 18.412], [9.861, 0.679, 22.511], [3.421, 5.172, 13.583], [2.873, 9.737, 18.967], [2.855, 3.121, 22.559], [2.86, 9.804, 21.028], [8.113, 0.706, 20.554], [4.609, 5.957, 20.547], [4.94, 5.066, 17.075], [1.106, 1.968, 22.131], [2.862, 0.68, 22.496], [3.717, 7.031, 17.866], [3.49, 0.866, 13.187], [6.353, 10.439, 18.821], [8.142, 0.739, 18.462], [6.358, 4.553, 21.034], [8.104, 3.428, 20.74], [1.104, 7.219, 22.131], [4.904, 2.419, 17.593], [7.736, 4.041, 13.342], [8.105, 5.956, 20.55], [2.806, 5.313, 16.923], [4.912, 9.519, 14.429], [0.713, 9.69, 16.586], [1.103, 0.71, 20.55], [9.071, 7.12, 17.846], [6.364, 9.805, 21.029], [8.023, 8.203, 16.634], [1.972, 6.588, 10.459], [6.205, 7.526, 17.841], [3.141, 4.368, 15.264], [6.49, 7.785, 15.294], [5.241, 6.15, 18.53], [3.946, 6.964, 12.166], [5.54, 10.532, 13.179], [9.746, 10.12, 14.202], [0.737, 5.752, 11.476], [6.121, 3.517, 17.378], [2.407, 1.583, 18.235], [8.737, 4.885, 15.772], [1.228, 6.688, 16.398]]}, "run_times": ["melt and quench of 2 cells with the learned potential PET-MAD, 64 runs (157 atoms): 1,964 to 4,456 s each on 4 vCPUs (AMD EPYC, Intel Xeon).", "r²SCAN relaxation, 128 runs (157 atoms): 90 to 927 s each on 16 vCPUs (AMD EPYC, Intel Xeon).", "HSE06 single point, 4 runs (157 atoms): 409 to 701 s each on 16 vCPUs (AMD EPYC)."]}